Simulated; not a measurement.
{"formula": "BeO", "space_group": "P6_3mc", "property": "the elastic constants, and the bulk, shear and Young's moduli", "method": {"name": "small strains, starting from the crystal as relaxed in optB86b-vdW", "program": "VASP 6.6.1", "run_in": "optB86b-vdW", "as_run": ["VASP strained the relaxed crystal, in optB86b-vdW."], "in_general": "The cell is strained slightly along each independent direction, its atoms are relaxed, and the elastic constants are read from the stresses, in the ground state's own method and magnetic order. The moduli are Hill's means for a dense polycrystal at 0 K. They say how a perfect crystal gives at first, and nothing of when it yields or breaks. Our DFT code, VASP or ABINIT gives the forces and stresses, and our own scripts fit the constants to them. Outside our DFT code they also relax the atoms, and they correct VASP's stress for its cutoff."}, "notes": ["VASP strained the relaxed crystal, in optB86b-vdW."], "structure": {"cell": {"a": 2.705, "c": 4.394}, "sites": [["Be", "2b", "1/3", "2/3", 0], ["O", "2b", "1/3", "2/3", 0.3776]], "relaxed_in": "optB86b-vdW", "starting_structure": "a measured one from the Crystallography Open Database"}, "values": {"bulk_modulus_in_GPa": 214, "shear_modulus_in_GPa": 157, "Young's_modulus_in_GPa": 378}, "notes_on_the_results": {"notes": ["Elastic constants in GPa (atoms relaxed under strains of about 1%, x along a and y in the plane of a and b): C₁₁ = 437, C₁₂ = 120, C₁₃ = 84.1, C₃₃ = 477, C₄₄ = 138.", "A polycrystal, by Hill's mean: bulk modulus 214 GPa, shear modulus 157 GPa, Young's modulus 378 GPa, Poisson's ratio 0.21."]}, "run_times": {"this_calculation": ["The learned potential PET-OMat, finite-difference Hessian to precondition DFT's relaxation, 4 runs (4 atoms): 9 to 10 s each on 4 vCPUs (AMD EPYC), summing to 37 s.", "VASP, optB86b-vdW relaxation in a fixed cell for the elastic constants, 4 runs (4 atoms, 847 k-points): from 13 s (2 steps) to 56 s (3 steps) on 16 vCPUs (AMD EPYC), summing to 2.0 min.", "Together these used 35 vCPU-minutes."]}}